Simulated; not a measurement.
{"formula": "AsP2O7", "space_group": "P1", "property": "electric field gradients and quadrupole couplings", "method": {"name": "r²SCAN", "program": "dft", "known_error": "In our tests on 74 crystals, 83 quadrupole couplings of various elements lay typically 10% from the measured ones, and within 25% four times in five, though small ones can be far off."}, "notes": ["The gradients are for atoms at rest. Vzz is the tensor's principal value of largest size. A coupling is the size of eQVzz/h, for the isotope's tabulated quadrupole moment Q (Stone, IAEA, INDC(NDS)-0833, 2021). A site's number counts its element's sites in the structure's order.", "The remaining notes are on the crystal's structure and ground state.", "The gap in r²SCAN is typically 20 to 30% too narrow, by our tests."], "caution": "Some of these results are doubtful; see the notes after them.", "values": {"sites": {"As1": {"Vzz_1e21_V_per_m2": -3.02, "asymmetry": 0.86, "Vzz_axis": "at 22° to its shortest bond (to O)", "isotope": "75As", "quadrupole_coupling_size_MHz": 22.7, "highest_NQR_line_MHz": 12.7}, "As2": {"Vzz_1e21_V_per_m2": -16.3, "asymmetry": 0.34, "Vzz_axis": "at 50° to its shortest bond (to O)", "isotope": "75As", "quadrupole_coupling_size_MHz": 122, "highest_NQR_line_MHz": 62.3}, "P1": {"Vzz_1e21_V_per_m2": -6.29, "asymmetry": 0.87}, "P2": {"Vzz_1e21_V_per_m2": -7.09, "asymmetry": 0.34}, "P3": {"Vzz_1e21_V_per_m2": 2.56, "asymmetry": 0.67}, "P4": {"Vzz_1e21_V_per_m2": 5.39, "asymmetry": 0.92}, "O1": {"Vzz_1e21_V_per_m2": 16.5, "asymmetry": 0.31, "isotope": "17O", "quadrupole_coupling_size_MHz": 10.2, "highest_NQR_line_MHz": 3.0}, "O2": {"Vzz_1e21_V_per_m2": 8.89, "asymmetry": 0.34, "isotope": "17O", "quadrupole_coupling_size_MHz": 5.5, "highest_NQR_line_MHz": 1.62}, "O3": {"Vzz_1e21_V_per_m2": 15.2, "asymmetry": 0.38, "isotope": "17O", "quadrupole_coupling_size_MHz": 9.42, "highest_NQR_line_MHz": 2.75}, "O4": {"Vzz_1e21_V_per_m2": 7.88, "asymmetry": 0.05, "isotope": "17O", "quadrupole_coupling_size_MHz": 4.87, "highest_NQR_line_MHz": 1.46}, "O5": {"Vzz_1e21_V_per_m2": 7.67, "asymmetry": 0.18, "isotope": "17O", "quadrupole_coupling_size_MHz": 4.75, "highest_NQR_line_MHz": 1.42}, "O6": {"Vzz_1e21_V_per_m2": 14.7, "asymmetry": 0.32, "isotope": "17O", "quadrupole_coupling_size_MHz": 9.09, "highest_NQR_line_MHz": 2.67}, "O7": {"Vzz_1e21_V_per_m2": 12.3, "asymmetry": 0.41, "isotope": "17O", "quadrupole_coupling_size_MHz": 7.6, "highest_NQR_line_MHz": 2.21}, "O8": {"Vzz_1e21_V_per_m2": 13.5, "asymmetry": 0.4, "isotope": "17O", "quadrupole_coupling_size_MHz": 8.37, "highest_NQR_line_MHz": 2.44}, "O9": {"Vzz_1e21_V_per_m2": 14.6, "asymmetry": 0.49, "isotope": "17O", "quadrupole_coupling_size_MHz": 9.02, "highest_NQR_line_MHz": 2.59}, "O10": {"Vzz_1e21_V_per_m2": 12.8, "asymmetry": 0.35, "isotope": "17O", "quadrupole_coupling_size_MHz": 7.9, "highest_NQR_line_MHz": 2.31}, "O11": {"Vzz_1e21_V_per_m2": 13.2, "asymmetry": 0.66, "isotope": "17O", "quadrupole_coupling_size_MHz": 8.15, "highest_NQR_line_MHz": 2.28}, "O12": {"Vzz_1e21_V_per_m2": 14.3, "asymmetry": 0.41, "isotope": "17O", "quadrupole_coupling_size_MHz": 8.83, "highest_NQR_line_MHz": 2.57}, "O13": {"Vzz_1e21_V_per_m2": 11.4, "asymmetry": 0.5, "isotope": "17O", "quadrupole_coupling_size_MHz": 7.03, "highest_NQR_line_MHz": 2.02}, "O14": {"Vzz_1e21_V_per_m2": 14.1, "asymmetry": 0.55, "isotope": "17O", "quadrupole_coupling_size_MHz": 8.75, "highest_NQR_line_MHz": 2.49}}}, "structure": {"cell": {"a": 4.667, "b": 6.899, "c": 8.145, "alpha": 88.26, "beta": 89.16, "gamma": 72.87}, "sites": [["As", "1a", 0, 0, 0], ["As", "1a", 0.4807, 0.5653, 0.5154], ["P", "1a", 0.0272, 0.3782, 0.7637], ["P", "1a", 0.4215, 0.1995, 0.1957], ["P", "1a", 0.6228, 0.7565, 0.8367], ["P", "1a", 0.8432, 0.8276, 0.3274], ["O", "1a", 0.07, 0.1634, 0.8404], ["O", "1a", 0.0776, 0.8184, 0.4505], ["O", "1a", 0.1449, 0.1231, 0.1585], ["O", "1a", 0.3116, 0.4317, 0.7615], ["O", "1a", 0.331, 0.4066, 0.2543], ["O", "1a", 0.3778, 0.8229, 0.9667], ["O", "1a", 0.5118, 0.7703, 0.6611], ["O", "1a", 0.6045, 0.0475, 0.3353], ["O", "1a", 0.6259, 0.1647, 0.039], ["O", "1a", 0.6716, 0.6709, 0.3477], ["O", "1a", 0.7931, 0.5304, 0.8862], ["O", "1a", 0.8488, 0.8806, 0.8382], ["O", "1a", 0.8751, 0.3953, 0.5975], ["O", "1a", 0.9499, 0.8081, 0.1441]], "relaxed_in": "r²SCAN", "starting_structure": "a guess, made by putting other elements into another crystal's structure, and relaxing or resizing it with learned potentials"}, "ground_state": {"method": "r²SCAN", "program": "dft", "energy_above_hull_meV_per_atom": 3, "magnetic_order": "none"}, "notes_on_the_results": {"notes": ["By Löwdin's projections, As1's p orbital along the axis of Vzz holds 0.64 electrons, and the two across it 0.63 each on average; As2's p orbital along the axis of Vzz holds 0.71 electrons, and the two across it 0.53 each on average. These counts move charge from anions to cations, so they compare only between sites with like neighbours, and to about 0.03 electron. In our tests an imbalance of under 0.2 electron followed the gradient poorly.", "Where the asymmetry is near 1, Vzz's sign and axis say little."]}, "run_times": {"this_property": ["r²SCAN single point with electric field gradients (20 atoms, 160 k-points): 17 s on 16 vCPUs (AMD EPYC).", "r²SCAN single point (20 atoms, 160 k-points): 24 s on 16 vCPUs (AMD EPYC).", "Together these used 11 vCPU-minutes."]}}